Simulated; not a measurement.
{"material": "ScPt₃ on BP(001)", "family": "metallic compounds on III–V and II–VI semiconductors", "design": {"semiconductor": "BP", "face": "(001)", "contact": "ScPt3"}, "name": "ScPt₃ on BP(001)", "semiconductor": "BP", "semiconductor_face": "(001)", "contact": "ScPt3", "contact_structure": "relaxed from COD 1523300", "contact_space_group": "Pm-3m", "spin": "none, so any magnetic order is left out", "terminating_element": null, "segregated_element": null, "method": "Periodic cells of alternating semiconductor and contact, each with two interfaces and its own orientation of the contact, which takes the strain. The learned potential PET-MAD chose each cell's endings and arrangement. Our DFT code then relaxed all but the semiconductor's middle in r²SCAN (PAW, 480 eV). A barrier joins r²SCAN's Fermi level to the bulk's HSE06 band edges through the electrostatic potential in that middle, with spin–orbit coupling in the valence edge. It and the interface energy are means of the cell's two interfaces. The interface energy is against the bulk semiconductor and the strained contact, whose strain energy is the learned potential's, at the chemical potentials given, which are in the middle of any range that is left free, and against the pure element for any added atoms. That with no reservoir has each cell at the potentials that favour it least, of those that the two crystals allow. A relaxation has settled once its forces are under 0.12 eV/Å and the next step promises under 0.03 eV, or once they are under 0.35 eV/Å and two steps have gained under 0.03 eV.", "check_against_measurements": {"summary": "This method failed its comparison with measurements on such contacts. Against 47 published barriers of cleanly laid contacts on III–V crystals, nearly all pure metals and two on an antimony-covered face, it was 0.30 eV off (root mean square), and 0.19 eV too low on average. The difference between two contacts on one crystal was 0.22 eV off, which is worse than the 0.17 eV of predicting none, though the difference between two semiconductors under one metal did beat that. These compounds, the ordered alloys and interface energies are unchecked. So these values are this method's, and aren't known to be a real contact's.", "properties": {}}, "notes": ["with one cell, the barrier is that of the arrangement found, and another search could give a different one", "every interface is clean and at 0 K; the search lets the outer 3 to 4 Å of each crystal mix, which for a reactive metal can take up most or all of the contact, as that may be only 11 Å thick", "the search is short and can miss the lowest arrangement, and the barriers have no image lowering or band bending", "the k-mesh is shifted to leave out the zone's centre, so states at a band's very edge aren't sampled; a negative barrier means that the Fermi level lies in the band, and its size is rough", "VASP supplied the band edges' small steps from the k-mesh to the true extrema, and the spin–orbit shift"], "caution": "Some of these results are doubtful; see the notes after them.", "electron_barrier_eV": 1.04, "hole_barrier_eV": 0.9, "hse06_band_gap_eV": 1.95, "interface_energy_J_per_m2": 1.16, "interface_energy_with_no_reservoir_J_per_m2": 2.09, "values_are": "means over the cells", "cells_without_a_result": 0, "barrier_standard_error_eV": 0.36, "barrier_standard_error_is": "from the difference between a cell's two interfaces", "chemical_potentials_against_the_elements_eV": {"B": -0.48, "P": -0.48, "Sc": -2.26, "Pt": -0.75}, "cells": [{"contact_face": "(110)", "contact_strains_percent": [-1.3, -7.0], "area_angstrom2": 61.6, "formula": "B60P67Pt43Sc16", "electron_barrier_eV": 1.04, "hole_barrier_eV": 0.9, "interface_energy_J_per_m2": 1.16, "rough_electron_barriers_at_the_semiconductors_upper_and_lower_faces_from_the_field_in_its_middle_eV": [0.68, 1.41], "k_mesh": [4, 4, 1], "largest_force_eV_per_angstrom": 0.118, "relaxation_settled": true, "thickest_mixed_layer_angstrom": 1.5, "contact_atoms": 59, "contact_atoms_over_3.6_angstrom_from_the_semiconductors": 41, "structure_from_the_learned_potential": {"lattice_angstrom": [[6.409, 0.0, 0.0], [0.0, 9.614, 0.0], [-0.132, -0.227, 40.136]], "species": ["Pt", "Pt", "Pt", "Pt", "Pt", "Pt", "Pt", "Pt", "Pt", "Sc", "Sc", "Sc", "Pt", "Pt", "Pt", "Pt", "P", "P", "P", "P", "P", "P", "B", "B", "B", "B", "B", "B", "P", "P", "P", "P", "P", "P", "B", "B", "B", "B", "B", "B", "P", "P", "P", "P", "P", "P", "B", "B", "B", "B", "B", "B", "P", "P", "P", "P", "P", "P", "B", "B", "B", "B", "B", "B", "P", "P", "P", "P", "P", "P", "B", "B", "B", "B", "B", "B", "P", "P", "P", "P", "P", "P", "B", "B", "B", "B", "B", "B", "P", "P", "P", "P", "P", "P", "B", "B", "B", "B", "B", "B", "P", "P", "P", "P", "P", "P", "B", "B", "B", "B", "B", "B", "P", "P", "P", "P", "P", "P", "B", "B", "B", "B", "B", "B", "P", "P", "P", "P", "P", "P", "B", "B", "B", "B", "B", "B", "P", "P", "P", "P", "P", "P", "Sc", "Pt", "Pt", "Pt", "Sc", "P", "Sc", "Sc", "Pt", "Pt", "Pt", "Pt", "Pt", "Pt", "Pt", "Sc", "Pt", "Sc", "Pt", "Sc", "Pt", "Pt", "Pt", "Pt", "Pt", "Pt", "Sc", "Pt", "Sc", "Pt", "Sc", "Pt", "Pt", "Pt", "Pt", "Pt", "Pt", "Pt", "Sc", "Pt", "Sc", "Pt", "Sc", "Pt"], "cartesian_positions_angstrom": [[0.513, 5.596, -17.057], [2.688, 7.233, -17.055], [4.797, 8.821, -16.96], [4.816, 4.002, -16.951], [0.59, 0.774, -16.906], [2.616, 2.433, -16.901], [4.808, 1.6, -15.696], [0.606, 7.976, -15.624], [2.59, 4.848, -15.621], [4.804, 6.411, -15.585], [2.701, 0.043, -15.173], [0.503, 3.165, -15.168], [0.064, 0.341, -14.054], [3.146, 2.867, -14.057], [2.833, 6.942, -14.036], [0.371, 5.885, -14.037], [3.159, 4.793, -12.634], [0.049, 8.025, -12.635], [6.392, 4.387, -12.422], [3.229, 8.436, -12.422], [0.009, 1.88, -12.396], [3.203, 1.327, -12.397], [4.748, 4.741, -11.414], [4.871, 8.081, -11.414], [1.621, 4.736, -11.369], [1.589, 8.084, -11.371], [4.81, 1.603, -11.291], [1.605, 1.604, -11.272], [4.809, 6.411, -10.324], [1.605, 6.411, -10.293], [4.748, 3.207, -10.18], [4.87, 9.613, -10.18], [1.556, 0.004, -10.163], [1.654, 3.202, -10.161], [3.211, 6.404, -9.139], [6.407, 6.417, -9.139], [3.213, 9.61, -9.082], [6.404, 3.209, -9.082], [3.206, 3.204, -9.008], [6.413, 9.617, -9.009], [3.21, 7.996, -7.966], [6.408, 4.823, -7.967], [3.21, 4.829, -7.942], [6.406, 7.992, -7.943], [3.21, 1.59, -7.92], [6.407, 1.616, -7.92], [1.607, 7.998, -6.816], [1.6, 4.822, -6.816], [4.812, 4.821, -6.81], [4.805, 7.998, -6.81], [1.604, 1.603, -6.793], [4.808, 1.603, -6.788], [1.605, 3.212, -5.675], [1.603, 6.41, -5.669], [1.602, -0.007, -5.675], [4.807, 3.213, -5.671], [4.808, 6.409, -5.665], [4.808, -0.007, -5.671], [3.204, -0.002, -4.536], [3.205, 3.21, -4.535], [3.204, 6.408, -4.533], [6.41, -0.004, -4.535], [6.411, 3.208, -4.536], [6.411, 6.411, -4.533], [3.205, 1.602, -3.399], [3.205, 4.807, -3.399], [3.205, 8.012, -3.399], [6.409, 1.602, -3.399], [6.409, 4.807, -3.399], [6.409, 8.012, -3.399], [4.807, 8.012, -2.266], [4.807, 1.602, -2.266], [4.807, 4.807, -2.266], [1.602, 8.012, -2.266], [1.602, 1.602, -2.266], [1.602, 4.807, -2.266], [4.807, 9.614, -1.133], [4.807, 3.205, -1.133], [4.807, 6.409, -1.133], [1.602, 9.614, -1.133], [1.602, 3.205, -1.133], [1.602, 6.409, -1.133], [0.0, 6.409, 0.0], [0.0, 0.0, 0.0], [0.0, 3.205, 0.0], [3.205, 6.409, 0.0], [3.205, 0.0, 0.0], [3.205, 3.205, 0.0], [0.0, 8.012, 1.133], [0.0, 1.602, 1.133], [0.0, 4.807, 1.133], [3.205, 8.012, 1.133], [3.205, 1.602, 1.133], [3.205, 4.807, 1.133], [1.602, 4.807, 2.266], [1.602, 8.012, 2.266], [1.602, 1.602, 2.266], [4.807, 4.807, 2.266], [4.807, 8.012, 2.266], [4.807, 1.602, 2.266], [1.602, 6.409, 3.399], [1.602, 0.0, 3.399], [1.602, 3.205, 3.399], [4.807, 6.409, 3.399], [4.807, 0.0, 3.399], [4.807, 3.205, 3.399], [3.197, 3.204, 4.537], [3.21, 6.412, 4.535], [3.196, -0.002, 4.537], [0.008, 3.204, 4.533], [-0.005, 6.411, 4.528], [0.007, -0.005, 4.534], [3.202, 4.813, 5.67], [3.2, 8.009, 5.68], [3.193, 1.599, 5.672], [0.001, 4.816, 5.661], [-0.002, 8.002, 5.672], [0.014, 1.597, 5.662], [4.815, 1.595, 6.756], [1.595, 4.842, 6.798], [4.813, 4.782, 6.797], [4.809, 8.031, 6.812], [1.592, 7.988, 6.817], [1.597, 1.601, 6.841], [4.792, 6.4, 7.896], [4.828, 3.138, 7.91], [1.598, 3.285, 7.92], [4.824, 0.06, 7.936], [1.593, 9.544, 7.957], [1.584, 6.407, 8.026], [3.216, 3.205, 9.008], [3.216, 9.597, 9.05], [0.014, 3.196, 9.071], [-0.0, 0.013, 9.127], [3.264, 6.402, 9.128], [6.306, 6.4, 9.131], [2.833, 1.61, 10.068], [0.504, 1.624, 10.215], [3.589, 4.714, 10.236], [5.961, 8.045, 10.25], [5.958, 4.748, 10.252], [3.591, 8.048, 10.25], [1.585, 6.346, 11.167], [3.954, 2.064, 12.03], [2.726, 4.403, 12.408], [0.229, 8.098, 12.48], [0.339, 2.952, 12.557], [5.32, 0.429, 12.69], [2.59, 9.441, 12.742], [4.732, 6.142, 12.81], [2.489, 7.016, 13.955], [0.484, 5.32, 13.974], [4.729, 3.731, 14.141], [2.491, 2.281, 14.261], [0.436, 0.66, 14.303], [4.618, 8.564, 14.295], [4.695, 6.146, 15.589], [2.538, 4.623, 15.68], [2.53, 9.385, 15.718], [0.44, 7.726, 15.696], [0.381, 3.032, 15.729], [4.639, 1.41, 15.785], [4.692, 8.561, 17.165], [0.397, 0.571, 17.196], [0.394, 5.395, 17.172], [2.562, 6.964, 17.153], [2.518, 2.206, 17.206], [4.655, 3.808, 17.18], [2.544, 9.389, 18.686], [4.667, 1.38, 18.68], [4.678, 6.184, 18.692], [0.417, 7.78, 18.654], [0.387, 2.983, 18.699], [2.529, 4.592, 18.668], [2.536, 6.991, 20.159], [4.673, 8.592, 20.141], [4.673, 3.778, 20.158], [0.403, 5.382, 20.168], [0.407, 0.573, 20.171], [2.529, 2.185, 20.18], [0.392, 7.797, 21.641], [2.55, 9.413, 21.682], [2.546, 4.572, 21.649], [4.672, 6.187, 21.629], [4.674, 1.376, 21.64], [0.388, 2.955, 21.692]]}, "structure_relaxed_in_r2scan": {"lattice_angstrom": [[6.409, 0.0, 0.0], [0.0, 9.614, 0.0], [-0.132, -0.23, 40.147]], "species": ["Pt", "Pt", "Pt", "Pt", "Pt", "Pt", "Pt", "Pt", "Pt", "Sc", "Sc", "Sc", "Pt", "Pt", "Pt", "Pt", "P", "P", "P", "P", "P", "P", "B", "B", "B", "B", "B", "B", "P", "P", "P", "P", "P", "P", "B", "B", "B", "B", "B", "B", "P", "P", "P", "P", "P", "P", "B", "B", "B", "B", "B", "B", "P", "P", "P", "P", "P", "P", "B", "B", "B", "B", "B", "B", "P", "P", "P", "P", "P", "P", "B", "B", "B", "B", "B", "B", "P", "P", "P", "P", "P", "P", "B", "B", "B", "B", "B", "B", "P", "P", "P", "P", "P", "P", "B", "B", "B", "B", "B", "B", "P", "P", "P", "P", "P", "P", "B", "B", "B", "B", "B", "B", "P", "P", "P", "P", "P", "P", "B", "B", "B", "B", "B", "B", "P", "P", "P", "P", "P", "P", "B", "B", "B", "B", "B", "B", "P", "P", "P", "P", "P", "P", "Sc", "Pt", "Pt", "Pt", "Sc", "P", "Sc", "Sc", "Pt", "Pt", "Pt", "Pt", "Pt", "Pt", "Pt", "Sc", "Pt", "Sc", "Pt", "Sc", "Pt", "Pt", "Pt", "Pt", "Pt", "Pt", "Sc", "Pt", "Sc", "Pt", "Sc", "Pt", "Pt", "Pt", "Pt", "Pt", "Pt", "Pt", "Sc", "Pt", "Sc", "Pt", "Sc", "Pt"], "cartesian_positions_angstrom": [[0.513, 5.592, -17.065], [2.687, 7.229, -17.067], [4.778, 8.835, -16.96], [4.833, 3.986, -16.945], [0.598, 0.777, -16.926], [2.609, 2.428, -16.916], [4.809, 1.6, -15.713], [0.601, 7.985, -15.698], [2.597, 4.839, -15.692], [4.805, 6.414, -15.628], [2.699, 0.038, -15.169], [0.507, 3.166, -15.163], [0.079, 0.299, -14.062], [3.134, 2.908, -14.064], [2.892, 6.82, -14.002], [0.314, 6.0, -14.008], [3.164, 4.788, -12.609], [0.046, 8.033, -12.61], [6.393, 4.418, -12.423], [3.226, 8.405, -12.421], [0.01, 1.848, -12.395], [3.2, 1.36, -12.395], [4.75, 4.739, -11.406], [4.869, 8.082, -11.405], [1.616, 4.744, -11.366], [1.593, 8.078, -11.366], [4.81, 1.602, -11.294], [1.605, 1.602, -11.279], [4.809, 6.411, -10.317], [1.604, 6.411, -10.286], [4.748, 3.202, -10.182], [4.869, 9.617, -10.18], [1.558, 0.006, -10.164], [1.651, 3.199, -10.166], [3.211, 6.404, -9.137], [6.406, 6.414, -9.136], [3.214, 9.611, -9.081], [6.404, 3.207, -9.083], [3.205, 3.2, -9.013], [6.413, 9.621, -9.012], [3.208, 7.997, -7.967], [6.407, 4.82, -7.967], [3.21, 4.825, -7.945], [6.407, 7.994, -7.947], [3.209, 1.591, -7.92], [6.407, 1.617, -7.92], [1.605, 7.998, -6.815], [1.601, 4.821, -6.815], [4.811, 4.82, -6.81], [4.805, 8.0, -6.812], [1.604, 1.602, -6.792], [4.808, 1.602, -6.788], [1.605, 3.212, -5.674], [1.603, 6.41, -5.669], [1.601, -0.008, -5.673], [4.807, 3.211, -5.672], [4.807, 6.41, -5.668], [4.808, -0.007, -5.671], [3.204, -0.003, -4.534], [3.205, 3.21, -4.533], [3.205, 6.407, -4.532], [6.409, -0.006, -4.533], [6.41, 3.208, -4.535], [6.409, 6.411, -4.532], [3.205, 1.602, -3.399], [3.205, 4.807, -3.399], [3.205, 8.012, -3.399], [6.409, 1.602, -3.399], [6.409, 4.807, -3.399], [6.409, 8.012, -3.399], [4.807, 8.012, -2.266], [4.807, 1.602, -2.266], [4.807, 4.807, -2.266], [1.602, 8.012, -2.266], [1.602, 1.602, -2.266], [1.602, 4.807, -2.266], [4.807, 9.614, -1.133], [4.807, 3.205, -1.133], [4.807, 6.409, -1.133], [1.602, 9.614, -1.133], [1.602, 3.205, -1.133], [1.602, 6.409, -1.133], [0.0, 6.409, 0.0], [0.0, 0.0, 0.0], [0.0, 3.205, 0.0], [3.205, 6.409, 0.0], [3.205, 0.0, 0.0], [3.205, 3.205, 0.0], [0.0, 8.012, 1.133], [0.0, 1.602, 1.133], [0.0, 4.807, 1.133], [3.205, 8.012, 1.133], [3.205, 1.602, 1.133], [3.205, 4.807, 1.133], [1.602, 4.807, 2.266], [1.602, 8.012, 2.266], [1.602, 1.602, 2.266], [4.807, 4.807, 2.266], [4.807, 8.012, 2.266], [4.807, 1.602, 2.266], [1.602, 6.409, 3.399], [1.602, 0.0, 3.399], [1.602, 3.205, 3.399], [4.807, 6.409, 3.399], [4.807, 0.0, 3.399], [4.807, 3.205, 3.399], [3.196, 3.208, 4.54], [3.211, 6.414, 4.537], [3.195, 0.001, 4.537], [0.008, 3.207, 4.535], [-0.006, 6.412, 4.53], [0.009, -0.003, 4.537], [3.206, 4.819, 5.671], [3.202, 8.015, 5.677], [3.191, 1.602, 5.67], [0.004, 4.818, 5.661], [-0.002, 8.004, 5.672], [0.015, 1.602, 5.662], [4.813, 1.601, 6.754], [1.6, 4.849, 6.801], [4.818, 4.791, 6.797], [4.808, 8.035, 6.811], [1.593, 7.99, 6.816], [1.597, 1.605, 6.841], [4.793, 6.408, 7.896], [4.831, 3.151, 7.906], [1.604, 3.284, 7.922], [4.824, 0.064, 7.932], [1.592, 9.556, 7.952], [1.59, 6.415, 8.008], [3.227, 3.207, 9.01], [3.216, 9.608, 9.042], [0.014, 3.2, 9.071], [-0.0, 0.034, 9.133], [3.264, 6.407, 9.118], [6.311, 6.419, 9.113], [2.85, 1.613, 10.079], [0.514, 1.642, 10.202], [3.595, 4.716, 10.239], [5.963, 8.059, 10.257], [5.953, 4.775, 10.206], [3.597, 8.055, 10.216], [1.558, 6.314, 11.279], [3.971, 2.052, 12.05], [2.727, 4.367, 12.396], [0.232, 8.124, 12.482], [0.318, 2.907, 12.659], [5.295, 0.418, 12.758], [2.595, 9.428, 12.805], [4.741, 6.137, 12.832], [2.49, 7.002, 13.97], [0.482, 5.297, 13.99], [4.684, 3.748, 14.16], [2.479, 2.252, 14.263], [0.439, 0.596, 14.348], [4.632, 8.531, 14.335], [4.693, 6.131, 15.608], [2.521, 4.607, 15.736], [2.539, 9.385, 15.749], [0.451, 7.704, 15.742], [0.365, 3.003, 15.727], [4.638, 1.406, 15.802], [4.694, 8.558, 17.185], [0.392, 0.571, 17.204], [0.389, 5.376, 17.187], [2.567, 6.963, 17.17], [2.513, 2.185, 17.213], [4.656, 3.788, 17.188], [2.537, 9.381, 18.704], [4.664, 1.375, 18.683], [4.676, 6.177, 18.696], [0.419, 7.768, 18.672], [0.394, 2.973, 18.718], [2.528, 4.581, 18.674], [2.539, 6.982, 20.167], [4.675, 8.587, 20.146], [4.674, 3.767, 20.16], [0.404, 5.374, 20.168], [0.399, 0.573, 20.175], [2.531, 2.171, 20.191], [0.394, 7.802, 21.64], [2.55, 9.399, 21.67], [2.548, 4.558, 21.644], [4.676, 6.179, 21.617], [4.674, 1.372, 21.664], [0.389, 2.959, 21.684]]}}], "notes_on_the_results": {"notes": ["in cell 1 the two interfaces together are rich in the semiconductor's anions, as the search could choose among a face's endings and add atoms; a real contact with fewer to draw on could have another barrier", "the search could add or remove atoms at the chemical potentials given, as if from a reservoir, and the interface energy includes what that gained; had the two crystals been their only source, with pure elements left over, the same cells would give 2.09 J/m², or less if those elements reacted in turn"]}, "run_times": ["structure search with the learned potential PET-MAD (186 atoms): 1,345 s on 16 vCPUs (AMD EPYC).", "r²SCAN relaxation in our DFT code (186 atoms): 245 s on 16 vCPUs (Intel Xeon).", "r²SCAN single point in our DFT code (186 atoms): 1,849 s on 16 vCPUs (Intel Xeon)."]}